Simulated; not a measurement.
{"formula": "Ti4V(PO4)6", "space_group": "R-3", "property": "orbital make-up of the electronic states", "method": {"name": "r²SCAN+U (U = 1.4 eV on Ti and 1 eV on V), with Löwdin's projections of the states", "program": "our DFT code", "known_error": "In our tests on eleven compounds of Cr to Ni, VASP's U, which acts on other orbitals than our DFT code's, gave the d states 1 to 9 points more of the valence edge, in one made the lowest empty state another band's, and moved the d states' centre up by up to 0.4 eV and the anion's p down by up to 0.6 in the five where those were compared, while another choice of orbitals often changes a share by 10 to 60% of itself."}, "notes": ["Our DFT code projects the states on free atoms' orbitals, made orthogonal by Löwdin's method, and our own script averages over energy, so counts and shares are approximate.", "A shell's centre is the mean energy of the middle 80% of its filled states, over all its element's atoms, and its marks are the means around their 10% and 90% points. Its count includes its share of the bonds, so a formally empty shell has one too.", "What a shell has below the lowest energy that is counted, as in the 2s bands of N, O and F, is left out, so its count can be short.", "Energies are from the valence-band top, and states are counted down to −12 eV. A shell may have gaps between its marks, so its centre is a mean and needn't be a level. Weight in a distant band can pull a mark far out, and the centre too.", "The U lowers the filled states of the shell that it acts on and raises the empty ones, so these figures depend on its size.", "The shares of the highest filled and the lowest empty state are means over any states that are degenerate with them. Those within 0.3 eV can differ, since a flatter band nearby can outweigh that state.", "The rest of the states lies in shells that aren't named, such as most elements' outer s, or in no orbital, as between the atoms. Most metals' empty p shells aren't projected on, so their neighbours' counts and shares take in part of that weight.", "The remaining notes are on the crystal's structure and ground state.", "In our tests on oxides, the gap in r²SCAN with a U missed measured ones by 0.5 eV on average, and was about as often too wide as too narrow.", "r²SCAN+U can choose the wrong magnetic order, or give one to a crystal that really has none."], "caution": "The crystal's structure or ground state is in some doubt; see the notes after the results.", "structure": {"cell": {"a": 8.583, "c": 20.738}, "sites": [["Ti", "6c", 0, 0, 0.1458], ["Ti", "6c", 0, 0, 0.3676], ["V", "3a", 0, 0, 0], ["P", "18f", 0.0067, 0.2911, 0.7465], ["O", "18f", 0.0102, 0.1917, 0.8079], ["O", "18f", 0.0123, 0.1922, 0.6871], ["O", "18f", 0.024, 0.197, 0.418], ["O", "18f", 0.0263, 0.8418, 0.9225]], "relaxed_in": "r²SCAN+U (U = 1.4 eV on Ti and 1 eV on V)", "starting_structure": "a guess, made by putting other elements into another crystal's structure, and relaxing or resizing it with learned potentials"}, "values": {"filled_shells": {"Ti 3d": {"electrons_per_atom": 1.9, "centre_eV": -5.82, "lower_mark_eV": -9.1, "upper_mark_eV": -3.1}, "V 3d": {"electrons_per_atom": 3.4, "centre_eV": -0.63, "lower_mark_eV": -5.3, "upper_mark_eV": 0.0}, "P 3p": {"electrons_per_atom": 1.0, "centre_eV": -7.14, "lower_mark_eV": -8.3, "upper_mark_eV": -4.3}, "O 2p": {"electrons_per_atom": 5.0, "centre_eV": -4.86, "lower_mark_eV": -8.4, "upper_mark_eV": -2.4}}, "shares_within_0.3_eV_of_the_valence_band_top_percent": {"V 3d": 89, "O 2p": 7, "Ti 3d": 2, "the rest": 2}, "shares_within_0.3_eV_of_the_conduction_band_bottom_percent": {"Ti 3d": 82, "O 2p": 11, "P 3p": 2, "V 3d": 1, "the rest": 4}, "shares_of_the_highest_filled_state_percent": {"V 3d": 90, "O 2p": 8, "Ti 3d": 1}, "shares_of_the_lowest_empty_state_percent": {"Ti 3d": 84, "O 2p": 10, "P 3p": 1, "the rest": 5}, "other_spins_edge_below_the_valence_band_top_eV": 1.83, "other_spins_edge_above_the_conduction_band_bottom_eV": 0.04, "top_and_bottom_have_opposite_spins": false}, "ground_state": {"method": "r²SCAN+U", "program": "our DFT code", "energy_above_hull_meV_per_atom": 0, "magnetic_order": "ferromagnetic", "kind_of_order_is_decided_in_this_method": false}, "notes_on_the_results": {"notes": ["The remaining notes are on the crystal's structure and ground state.", "The magnetic order is undecided, since the lowest states are too close to rank with confidence. The spins lie 8.5 Å or more apart and hardly couple, so they would be paramagnetic at all but the lowest temperatures."]}, "run_times": {"this_property": ["Our DFT code, r²SCAN+U single point with density of states (35 atoms, 4×4×4 k-mesh, 8×8×8 k-mesh for the density of states, spin-polarised): 2.1 min on 16 vCPUs (AMD EPYC)."]}}